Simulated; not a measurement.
{"formula": "CaZn(AsO4)(OH)", "space_group": "P2_12_12_1", "property": "Seebeck coefficient against doping and temperature", "of": {"carriers": "holes"}, "method": {"name": "Boltzmann equation at a constant relaxation time, on HSE06's bands with spin–orbit coupling, as our own script fitted them to its levels and r²SCAN's", "program": "The DFT code and BoltzTraP2 26.3.1", "known_error": "In our only tests with gaps over 1 eV in r²SCAN, on three oxides and TiCoSb, whose gaps reach 2.2 eV, it fell short of all 14 measured coefficients, typically by a third. Our checks add no k-points between the lines that a note describes, so a value can occasionally be off by several times what they show, above all where many bands cross near an edge, as in a supercell."}, "notes": ["Each mass is that of one parabolic band with as many holes and the same conductivity or Seebeck coefficient.", "While one sign of carrier conducts, the coefficient depends on how the relaxation time changes with energy, and not on its length. The second set of values has scattering in proportion to the density of states, which in doped crystals missed measurements by more, nearly always falling short, and sometimes had the wrong sign.", "The highest power factor is sought among the dopings of 10¹⁷ to 10²¹ per cm³ that give the coefficient the carriers' own sign, and leave the Fermi level within 0.5 eV of the gap.", "Doping only moves the Fermi level in the static crystal's bands, which is crude at 10²¹ per cm³. Phonon drag and polarons are left out, and whether the crystal can be so doped or so heated isn't calculated.", "The remaining notes are on the crystal's structure and ground state.", "The gap in r²SCAN is typically 20 to 30% too narrow, by our tests."], "caution": "Some of these results are doubtful; see the notes after them.", "values": {"net_doping_per_cm3": [1e+18, 1e+19, 1e+20, 1e+21], "seebeck_coefficient_microvolt_per_K": {"300 K": [700, 502, 305, 114], "600 K": [753, 554, 356, 155], "900 K": [776, 577, 378, 176]}, "seebeck_coefficient_with_scattering_by_density_of_states_microvolt_per_K": {"300 K": [665, 468, 275, 111], "600 K": [745, 547, 349, 156], "900 K": [774, 575, 377, 177]}, "seebeck_coefficient_by_axis_microvolt_per_K": {"a": {"300 K": [704, 506, 309, 116], "600 K": [753, 554, 356, 154], "900 K": [771, 572, 374, 170]}, "b": {"300 K": [658, 460, 263, 75], "600 K": [748, 550, 353, 177], "900 K": [826, 628, 431, 249]}, "c": {"300 K": [677, 479, 281, 84], "600 K": [752, 554, 356, 172], "900 K": [821, 622, 425, 240]}}, "conductivity_over_relaxation_time_1e18_per_ohm_m_s": {"300 K": [0.01, 0.1, 1.0, 9.2], "600 K": [0.0085, 0.085, 0.85, 7.8], "900 K": [0.0072, 0.072, 0.72, 6.6]}, "conductivity_over_relaxation_time_by_axis_1e18_per_ohm_m_s": {"a": {"300 K": [0.028, 0.28, 2.8, 26], "600 K": [0.024, 0.24, 2.3, 22], "900 K": [0.02, 0.2, 2.0, 18]}, "b": {"300 K": [0.0013, 0.013, 0.13, 0.85], "600 K": [0.00087, 0.0086, 0.085, 0.71], "900 K": [0.00082, 0.0082, 0.081, 0.79]}, "c": {"300 K": [0.0016, 0.016, 0.16, 1.2], "600 K": [0.0012, 0.012, 0.12, 1.0], "900 K": [0.0011, 0.011, 0.11, 1.1]}}, "fermi_level_below_the_valence_band_top_eV": {"300 K": [-0.15, -0.09, -0.03, 0.06], "600 K": [-0.35, -0.23, -0.11, 0.03], "900 K": [-0.56, -0.39, -0.2, -0.01]}, "conductivity_mass_in_electron_masses": {"300 K": [2.7, 2.7, 2.8, 3.1], "600 K": [3.3, 3.3, 3.3, 3.6], "900 K": [3.9, 3.9, 3.9, 4.3]}, "seebeck_mass_in_electron_masses": {"300 K": [5.0, 5.0, 4.9, 4.2], "600 K": [3.7, 3.7, 3.7, 3.2], "900 K": [3.0, 3.0, 2.9, 2.6]}, "highest_power_factor_over_relaxation_time_1e10_W_per_m_K2_s": {"300 K": 14, "600 K": 20, "900 K": 21}, "doping_at_that_power_factor_per_cm3": {"300 K": 5e+20, "600 K": 7e+20, "900 K": 8e+20}, "seebeck_coefficient_at_that_power_factor_microvolt_per_K": {"300 K": 174, "600 K": 189, "900 K": 194}, "gap_of_these_bands_eV": 4.87}, "structure": {"cell": {"a": 5.922, "b": 7.496, "c": 9.03}, "sites": [["Ca", "4a", 0.024, 0.1308, 0.1718], ["Zn", "4a", 0.242, 0.2647, 0.5064], ["H", "4a", 0.0218, -0.0059, 0.4796], ["As", "4a", 0.0172, 0.624, 0.6766], ["O", "4a", 0.0083, 0.1079, 0.4272], ["O", "4a", 0.0108, 0.9482, 0.9424], ["O", "4a", 0.0916, 0.793, 0.5623], ["O", "4a", 0.2309, 0.152, 0.7324], ["O", "4a", 0.2433, 0.6036, 0.791]], "relaxed_in": "r²SCAN", "starting_structure": "a measured one from the Crystallography Open Database"}, "ground_state": {"method": "r²SCAN", "program": "dft", "energy_above_hull_meV_per_atom": 0, "magnetic_order": "none"}, "notes_on_the_results": {"notes": ["The bands are r²SCAN's, corrected by a fit to HSE06's own levels at 36 k-points. Near the edges the fit misses a point that is left out of it by about 2 meV, on average.", "The bands have a gap of 4.87 eV, against a gap of 3.50 eV in r²SCAN with spin–orbit coupling.", "Within 0.3 eV of their top, the valence bands have maxima at Γ (one valley) and at the zone-boundary point k = (0, 0.5, 0.5) (one valley, 0.04 eV lower). Here k is in the reciprocal axes of the conventional cell. Valleys with a barrier of under 15 meV between them count as one. Where two bands cross, the interpolation can make the crossing look like a valley.", "The sums count the calculated bands' states within 1.2 eV of the band edges, with BoltzTraP2's limit on the Fermi function's argument (fd._FD_XMAX) set to 60. For the second set, our script finds the mean squared velocity at each energy in bins of 0.005 meV, on up to eight randomly shifted k-meshes.", "BoltzTraP2 interpolated the bands from 459 k-points that symmetry leaves distinct, and misses further points near the edges by about 1 meV. The crystal's lattice planes lie up to 9.0 Å apart, so each k-point near a band edge was put on a line of 16 across the zone, at right angles to those planes. As a check, the sums were repeated with lines of half as many, and with a Fourier series that is smoother from one line to the next, each time with other random shifts. That changes the given tables of Seebeck coefficients and conductivities by 2% or less, with a coefficient's size taken as at least 86 μV/K and at most 500.", "The values without an axis are for grains of all orientations side by side. It can conduct under 5% as well along b and along c as it does at best, so the coefficient there is of little use."]}, "run_times": {"this_property": ["r²SCAN+SOC single point with band energies, 12 runs (36 atoms, 24 k-points): from 3.0 min (bands at 6 k-points) to 16 min (bands at 51 k-points) on 16 vCPUs, summing to 1.7 h.", "Gaussian-process model of a hybrid's correction to the bands, 3 runs: 1 s each on 4 vCPUs (AMD EPYC), summing to 3 s.", "HSE06+SOC single point with band energies, 5 runs (36 atoms, 12 k-points, bands at 6 k-points, light settings): 6.0 to 13 min each on 32 vCPUs, summing to 46 min.", "BoltzTraP2, band interpolation and Boltzmann transport, 3 runs (36 atoms, 28 bands): from 31 s (247 irreducible k-points) to 45 s (459 irreducible k-points) on 4 vCPUs (AMD EPYC), summing to 1.9 min.", "BoltzTraP2, band interpolation and search for valleys (36 atoms, 28 bands, 104 irreducible k-points): 3 s on 4 vCPUs (AMD EPYC).", "Together these used 53 vCPU-hours."]}}